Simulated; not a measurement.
{"formula": "SrLa3Au2", "space_group": "Pmc2_1", "property": "relaxed structure and formation energy", "method": {"name": "r²SCAN", "program": "our DFT code", "known_error": "On alloys and other crystals with few anions or none in our tests, it missed measured formation enthalpies by 0.05 eV per atom and volumes by 1.5% on average. Its competing phases and elements may have used any of our builds. Put on one zero, their energies agreed within 0.13 meV per atom in nine of ten, but about one magnetic run in fifty ended in another state."}, "notes": ["A learned potential took the relaxation's first steps, and DFT finished it. No distortion of lower symmetry was looked for, except any that an order of spins or orbitals brings, so the crystal may be unstable against one.", "The values with spin–orbit coupling rest on a further run, with no atom moved. All the others leave it out. In our tests on six compounds, our DFT code and VASP differed by 0.01 eV per atom on average in the coupling's effect on the formation energy.", "The hull is built from a list of measured and predicted phases of these elements, in the same method. Most of those were relaxed by a learned potential and then loosely by DFT, which in a few left the potential's cell as it was.", "In our tests the cohesive energies of 22 transition metals missed by 0.4 eV per atom on average, and a compound carries its elements' errors in proportion.", "The states at the Fermi level are averaged over about 0.1 eV.", "A label such as La1 counts that element's sites, in the structure's order.", "The formation energy is relative to fcc Sr (ferromagnetic in r²SCAN, unlike the real metal; the moments lower that metal by about 8 meV per Sr atom), double hcp La and fcc Au.", "Our list of phases has no other structure of this formula, so none was compared."], "values": {"formation_energy_eV_per_atom": -0.595, "energy_above_hull_meV_per_atom": 27, "cohesive_energy_eV_per_atom": 4.0, "band_gap_eV": 0.0, "states_at_fermi_level_per_eV_per_atom": 1.09, "unenhanced_sommerfeld_coefficient_mJ_per_K2_per_mol_of_atoms": 2.56, "density_g_per_cm3": 7.93, "volume_Å3_per_atom": 31.37, "magnetic_order": "none", "formation_energy_with_spin_orbit_eV_per_atom": -0.623, "band_gap_with_spin_orbit_eV": 0.0, "states_at_fermi_level_with_spin_orbit_per_eV_per_atom": 0.99, "dimensions_of_bonding": 3, "is_polar": true, "nearest_neighbours_Å": {"La–Au": 3.03, "Sr–Au": 3.17}, "neighbours": {"Sr": "5 Au (1 at 3.17, 2 at 3.41 and 2 at 3.80 Å), 8 La at 3.66 to 4.12 Å and 2 Sr at 4.11 Å", "La1": "4 Au (1 at 3.03, 1 at 3.06 and 2 at 3.23 Å), 6 La (2 at 3.65, 2 at 3.76 and 2 at 3.84 Å) and 2 Sr at 3.77 and 4.04 Å", "La2": "4 Au (1 at 3.03, 2 at 3.14 and 1 at 3.15 Å), 4 La (1 at 3.62, 2 at 3.84 and 1 at 4.00 Å) and 4 Sr (2 at 3.66 and 2 at 3.83 Å)", "La3": "5 Au (1 at 3.12, 2 at 3.39 and 2 at 3.88 Å) and 6 La at 3.62 to 4.00 Å", "Au1": "8 La (6 at 3.03 to 3.39 and 2 at 3.88 Å) and 1 Sr at 3.17 Å", "Au2": "5 La at 3.03 to 3.23 Å and 4 Sr (2 at 3.41 and 2 at 3.80 Å)"}, "lowest_mixture_of_other_formulas": [{"formula": "La2Au", "space_group": "Pnma", "share_of_atoms": 0.714, "formation_energy_eV_per_atom": -0.632, "structure_is_from": "the Materials Project"}, {"formula": "Sr7Au3", "space_group": "P6_3mc", "share_of_atoms": 0.238, "formation_energy_eV_per_atom": -0.537, "structure_is_from": "the Materials Project"}, {"formula": "LaAu", "space_group": "Cmcm", "share_of_atoms": 0.048, "formation_energy_eV_per_atom": -0.9, "structure_is_from": "the Materials Project"}], "energy_above_that_mixture_meV_per_atom": 27}, "structure": {"cell": {"a": 5.195, "b": 9.327, "c": 7.769}, "sites": [["Sr", "2a", 0, 0.0728, 0], ["La", "2a", 0, 0.3446, 0.3586], ["La", "2b", 0.5, 0.1711, 0.6575], ["La", "2b", 0.5, 0.4157, 0.0187], ["Au", "2a", 0, 0.3433, 0.7523], ["Au", "2b", 0.5, 0.1537, 0.2677]], "relaxed_in": "r²SCAN", "before_relaxation": {"source": "a calculated one from the Alexandria database", "space_group": "Pmc2_1", "cell": {"a": 5.186, "b": 9.39, "c": 7.791}, "sites": [["Sr", "2a", 0, 0.072, 0], ["La", "2a", 0, 0.3416, 0.3602], ["La", "2b", 0.5, 0.1749, 0.6609], ["La", "2b", 0.5, 0.4183, 0.0229], ["Au", "2a", 0, 0.3469, 0.756], ["Au", "2b", 0.5, 0.151, 0.2694]]}}, "notes_on_the_results": {"notes": ["No lower state came from starting with parallel or opposed spins."]}, "run_times": {"relaxation_and_ground_state": ["The learned potential PET-MAD, first guess at the structure, which DFT may not use (12 atoms): 14 s on 4 vCPUs (AMD EPYC).", "Our DFT code, r²SCAN single point, 11 runs (12 atoms): from 20 s (90 k-points, light settings) to 2.0 min (90 k-points, spin-polarised, light settings) on 4 vCPUs (AMD EPYC), summing to 12 min.", "Our DFT code, r²SCAN single point, 9 runs (12 atoms): from 19 s (240 k-points) to 32 s (90 k-points, spin-polarised, light settings) on 16 vCPUs, summing to 3.6 min.", "Our DFT code, r²SCAN relaxation (12 atoms, 108 k-points, 6 steps): 32 s on 16 vCPUs (AMD EPYC).", "Our DFT code, r²SCAN single point with band energies (12 atoms, 120 k-points, bands at 135 k-points): 31 s on 16 vCPUs (AMD EPYC).", "Our DFT code, r²SCAN single point with density of states (12 atoms, 54 k-points, 432-point k-mesh for the density of states): 20 s on 16 vCPUs (AMD EPYC).", "Our DFT code, r²SCAN+SOC single point with density of states (12 atoms, 54 k-points, 432-point k-mesh for the density of states): 1.7 min on 16 vCPUs (AMD EPYC).", "Together these used 2.6 vCPU-hours."]}}